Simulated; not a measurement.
{"formula": "ReC2O2I2", "space_group": "R-3", "property": "magnetic ground state among collinear orders", "method": {"name": "r²SCAN+rVV10", "program": "dft", "known_error": "On insulators without a U in our tests, it told rightly whether a magnet has a net moment or is an antiferromagnet in 124 of 135, missed measured ordered moments by 0.4 μB on average, and gave an order to 9 of 22 that really have none. Its competing phases and elements may have used any of our builds. Put on one zero, their energies agreed within 0.13 meV per atom in nine of ten, but about one magnetic run in fifty ended in another state."}, "notes": ["The moments are spins alone, and a site's is that within a sphere whose radius is about 0.4 of its atom's shortest bond. That holds only a third to three quarters of a 4d or 5d ion's spin.", "A label such as Re1 counts that element's sites, in the structure's order.", "The values with spin–orbit coupling rest on a further run, with no atom moved and the spins started along c. All the others leave it out.", "Without a U, the gap in r²SCAN+rVV10 of a compound with moments on an open d shell can be several times too narrow.", "With spin–orbit coupling a gap in r²SCAN+rVV10 is usually too narrow, so it needn't be nearer the real one than the gap without.", "The magnetic orders were compared without spin–orbit coupling, which is strong on Re, and can change which is lowest."], "caution": "Some of these results are doubtful; see the notes after them.", "values": {"magnetic_order": "antiferromagnetic", "kind_of_order_is_decided_in_this_method": true, "net_moment_μB_per_formula_unit": 0.0, "site_moments_μB": {"Re1": [1.97, -1.97], "I": [0.03, -0.03]}, "with_spin_orbit": {"sizes_of_spin_moments_μB": {"Re": {"from": 0.03, "to": 1.9}}}, "without_it_on_the_same_k_points": {"sizes_of_spin_moments_μB": {"Re": {"from": 0.03, "to": 1.97}}}, "list_of_orders": [{"order": "the ground state's order (spins opposed in 2/3 of the Re1–Re1 pairs at 6.90 Å and 2/3 at 12.74 Å)", "energy_meV_per_magnetic_atom": -9.1}, {"order": "spins opposed in 2/3 of the Re1–Re1 pairs at 6.90 Å and 1/3 at 12.74 Å", "energy_meV_per_magnetic_atom": -9.1}, {"order": "spins opposed in none of the Re1–Re1 pairs at 6.90 Å and all at 12.74 Å", "energy_meV_per_magnetic_atom": 0.0}, {"order": "parallel spins", "energy_meV_per_magnetic_atom": 0}]}, "structure": {"cell": {"a": 6.9, "c": 36.274}, "sites": [["Re", "3a", 0, 0, 0], ["Re", "6c", 0, 0, 0.0946], ["C", "18f", 0.0132, 0.2379, 0.8769], ["O", "18f", 0.0248, 0.3882, 0.8612], ["I", "18f", 0.0035, 0.3195, 0.0448]], "relaxed_in": "r²SCAN+rVV10", "starting_structure": "a measured one from the Crystallography Open Database"}, "ground_state": {"method": "r²SCAN+rVV10", "program": "dft", "energy_above_hull_meV_per_atom": 185}, "notes_on_the_results": {"notes": ["By their coarse meshes of k-points, the list's energies can be several meV off.", "Spins are opposed in 2/3 of the Re1–Re1 pairs at 6.90 Å. The spins form alternating (012) layers, 5.7 Å apart. With its spins parallel, the net moment is 1.00 μB per formula unit, which counts the spin outside the spheres too.", "This is the lowest state found from five collinear starts. The list's distances and energies, per magnetic atom, are from rougher runs with fewer k-points, on the structure relaxed from parallel spins. With the two compared states relaxed and with the full k-points, this state lies 9.3 meV per magnetic atom below parallel spins. The list leaves out the state without moments, which lies at +912. The atoms that count as magnetic here are 1/3 of the Re.", "By our own fit to the orders' energies, the Re1–Re1 pairs at 6.90 Å favour opposed spins, yet this order has 1/3 of them parallel. So a non-collinear order, which this search leaves out, is likely to be lower.", "The ground state's band edges weren't searched for again with spin–orbit coupling, so its gap with that may be too wide."]}}